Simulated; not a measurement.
{"series": "Ions by the loss of F from PFBrₙ, in the gas", "what_changes": "the number of Br ligands, n", "about": "These values are gathered from the members' own records, and the series may have further members that aren't given here. A pair of members is compared in the methods that have both. The methods disagree on it if two put it in opposite orders, each by more than any stated margin, and it's otherwise too close to tell if one is within that margin. Signs are counted likewise. A percentage is null where the mean size is within the margin. Agreement between methods doesn't show that they're right.", "quantities": [{"quantity": "the threshold at 0 K of dissociative attachment, with the electron on what is lost, in eV", "methods_and_checks": ["A threshold is the least energy that an electron has to bring for the parts at rest, with no barrier or resonance calculated, and a negative one means that the step gives out energy. Single points in PySCF, in a triple-zeta basis with diffuse functions (quadruple zeta for CCSD(T)), on ωB97X-D3(BJ) structures, with a shared spin–orbit shift and, unless the value is vertical, zero-point energy. A member may never have been made. Each ion has the lowest form that any start reached. Other isomers weren't searched for, and may lie lower. Thresholds of attachment aren't checked against measurements."], "members": [{"member": "e⁻ + PFBr → PBr + F⁻", "ωB97M-V": 1.53, "PBE0-D3(BJ)": 1.48, "r²SCAN-D4": 1.5, "B2GP-PLYP-D3(BJ)": 1.36, "CCSD(T)": 1.38}, {"member": "e⁻ + PFBr2 → PBr2 + F⁻", "ωB97M-V": 1.61, "PBE0-D3(BJ)": 1.49, "r²SCAN-D4": 1.52, "B2GP-PLYP-D3(BJ)": 1.44, "CCSD(T)": 1.52}], "agreement": {"margin": 0.05, "all methods": {"on_each_member's_sign": {"agree": 2, "disagree": 0}, "on_each_pair's_order": {"agree": 0, "disagree": 0, "too_close_to_tell": 1}}, "PBE0-D3(BJ) against ωB97M-V": {"on_each_member's_sign": {"agree": 2, "disagree": 0}, "on_each_pair's_order": {"agree": 0, "disagree": 0, "too_close_to_tell": 1}, "mean_difference": -0.085, "mean_absolute_difference_as_percent_of_the_mean_size": 5.4, "mean_absolute_difference_in_changes_between_members_as_percent_of_their_mean_size": 87.5}, "r²SCAN-D4 against ωB97M-V": {"on_each_member's_sign": {"agree": 2, "disagree": 0}, "on_each_pair's_order": {"agree": 0, "disagree": 0, "too_close_to_tell": 1}, "mean_difference": -0.06, "mean_absolute_difference_as_percent_of_the_mean_size": 3.8, "mean_absolute_difference_in_changes_between_members_as_percent_of_their_mean_size": 75.0}, "B2GP-PLYP-D3(BJ) against ωB97M-V": {"on_each_member's_sign": {"agree": 2, "disagree": 0}, "on_each_pair's_order": {"agree": 1, "disagree": 0}, "mean_difference": -0.17, "mean_absolute_difference_as_percent_of_the_mean_size": 10.8, "mean_absolute_difference_in_changes_between_members_as_percent_of_their_mean_size": 0.0}, "CCSD(T) against ωB97M-V": {"on_each_member's_sign": {"agree": 2, "disagree": 0}, "on_each_pair's_order": {"agree": 1, "disagree": 0}, "mean_difference": -0.12, "mean_absolute_difference_as_percent_of_the_mean_size": 7.6, "mean_absolute_difference_in_changes_between_members_as_percent_of_their_mean_size": 75.0}}}, {"quantity": "the threshold at 0 K of dissociative ionisation, in eV", "methods_and_checks": ["A threshold is the least energy that an electron has to bring for the parts at rest, with no barrier or resonance calculated, and a negative one means that the step gives out energy. Single points in PySCF, in a triple-zeta basis with diffuse functions (quadruple zeta for CCSD(T)), on ωB97X-D3(BJ) structures, with a shared spin–orbit shift and, unless the value is vertical, zero-point energy. A member may never have been made. Each ion has the lowest form that any start reached. Other isomers weren't searched for, and may lie lower. The check that follows covers only the members that are marked as within it. On 16 measured thresholds of dissociative ionisation (of halomethanes, three hydrides and three carbonyls), ωB97M-V is off by a mean of 0.25 eV (2.1%), which passes the limit of 3% that was set beforehand, as do its trends."], "members": [{"member": "e⁻ + PFBr → PBr⁺ + F + 2 e⁻", "ωB97M-V": 13.73, "PBE0-D3(BJ)": 13.75, "r²SCAN-D4": 13.87, "B2GP-PLYP-D3(BJ)": 13.66, "CCSD(T)": 13.69}, {"member": "e⁻ + PFBr2 → PBr2⁺ + F + 2 e⁻", "ωB97M-V": 13.31, "PBE0-D3(BJ)": 13.2, "r²SCAN-D4": 13.27, "B2GP-PLYP-D3(BJ)": 13.19, "CCSD(T)": 13.27}], "agreement": {"margin": 0.05, "all methods": {"on_each_member's_sign": {"agree": 2, "disagree": 0}, "on_each_pair's_order": {"agree": 1, "disagree": 0}}, "PBE0-D3(BJ) against ωB97M-V": {"on_each_member's_sign": {"agree": 2, "disagree": 0}, "on_each_pair's_order": {"agree": 1, "disagree": 0}, "mean_difference": -0.045, "mean_absolute_difference_as_percent_of_the_mean_size": 0.5, "mean_absolute_difference_in_changes_between_members_as_percent_of_their_mean_size": 31.0}, "r²SCAN-D4 against ωB97M-V": {"on_each_member's_sign": {"agree": 2, "disagree": 0}, "on_each_pair's_order": {"agree": 1, "disagree": 0}, "mean_difference": 0.05, "mean_absolute_difference_as_percent_of_the_mean_size": 0.7, "mean_absolute_difference_in_changes_between_members_as_percent_of_their_mean_size": 42.9}, "B2GP-PLYP-D3(BJ) against ωB97M-V": {"on_each_member's_sign": {"agree": 2, "disagree": 0}, "on_each_pair's_order": {"agree": 1, "disagree": 0}, "mean_difference": -0.095, "mean_absolute_difference_as_percent_of_the_mean_size": 0.7, "mean_absolute_difference_in_changes_between_members_as_percent_of_their_mean_size": 11.9}, "CCSD(T) against ωB97M-V": {"on_each_member's_sign": {"agree": 2, "disagree": 0}, "on_each_pair's_order": {"agree": 1, "disagree": 0}, "mean_difference": -0.04, "mean_absolute_difference_as_percent_of_the_mean_size": 0.3, "mean_absolute_difference_in_changes_between_members_as_percent_of_their_mean_size": 0.0}}}, {"quantity": "the threshold at 0 K of dissociative attachment, with the electron on what remains, in eV", "methods_and_checks": ["A threshold is the least energy that an electron has to bring for the parts at rest, with no barrier or resonance calculated, and a negative one means that the step gives out energy. Single points in PySCF, in a triple-zeta basis with diffuse functions (quadruple zeta for CCSD(T)), on ωB97X-D3(BJ) structures, with a shared spin–orbit shift and, unless the value is vertical, zero-point energy. A member may never have been made. Each ion has the lowest form that any start reached. Other isomers weren't searched for, and may lie lower. Thresholds of attachment aren't checked against measurements."], "members": [{"member": "e⁻ + PFBr → PBr⁻ + F", "ωB97M-V": 3.56, "PBE0-D3(BJ)": 3.49, "r²SCAN-D4": 3.61, "B2GP-PLYP-D3(BJ)": 3.52, "CCSD(T)": 3.45}, {"member": "e⁻ + PFBr2 → PBr2⁻ + F", "ωB97M-V": 3.1, "PBE0-D3(BJ)": 3.02, "r²SCAN-D4": 3.18, "B2GP-PLYP-D3(BJ)": 3.04, "CCSD(T)": 2.99}], "agreement": {"margin": 0.05, "all methods": {"on_each_member's_sign": {"agree": 2, "disagree": 0}, "on_each_pair's_order": {"agree": 1, "disagree": 0}}, "PBE0-D3(BJ) against ωB97M-V": {"on_each_member's_sign": {"agree": 2, "disagree": 0}, "on_each_pair's_order": {"agree": 1, "disagree": 0}, "mean_difference": -0.075, "mean_absolute_difference_as_percent_of_the_mean_size": 2.3, "mean_absolute_difference_in_changes_between_members_as_percent_of_their_mean_size": 2.2}, "r²SCAN-D4 against ωB97M-V": {"on_each_member's_sign": {"agree": 2, "disagree": 0}, "on_each_pair's_order": {"agree": 1, "disagree": 0}, "mean_difference": 0.065, "mean_absolute_difference_as_percent_of_the_mean_size": 2.0, "mean_absolute_difference_in_changes_between_members_as_percent_of_their_mean_size": 6.5}, "B2GP-PLYP-D3(BJ) against ωB97M-V": {"on_each_member's_sign": {"agree": 2, "disagree": 0}, "on_each_pair's_order": {"agree": 1, "disagree": 0}, "mean_difference": -0.05, "mean_absolute_difference_as_percent_of_the_mean_size": 1.5, "mean_absolute_difference_in_changes_between_members_as_percent_of_their_mean_size": 4.3}, "CCSD(T) against ωB97M-V": {"on_each_member's_sign": {"agree": 2, "disagree": 0}, "on_each_pair's_order": {"agree": 1, "disagree": 0}, "mean_difference": -0.11, "mean_absolute_difference_as_percent_of_the_mean_size": 3.3, "mean_absolute_difference_in_changes_between_members_as_percent_of_their_mean_size": 0.0}}}]}